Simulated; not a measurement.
{"formula": "Sr2SnS3F2", "space_group": "Pnma", "property": "Bader charges", "method": {"name": "r²SCAN, with Bader's analysis of the density", "program": "our DFT code", "known_error": "In our tests on over 100 crystals, our DFT code's and VASP's mean charges of an element differed by 0.01 e in the median, and by about 0.3 e at most, in perchlorates, where our DFT code's match a calculation with all the electrons."}, "notes": ["Sites are numbered by element in the order of the structure's list, and are given only where an element's atoms differ by 0.05 e or more.", "A Bader charge is not an oxidation state: in a salt it's usually smaller, and in an alloy it also counts how the atoms share the space.", "Our own script averages the atoms' charges, and gives any maximum of the density on a bond between two like atoms of a non-metal or metalloid to those atoms.", "The values leave out spin–orbit coupling.", "The remaining notes are on the crystal's structure and ground state.", "The gap in r²SCAN is typically 20 to 30% too narrow, by our tests."], "structure": {"cell": {"a": 5.967, "b": 18.898, "c": 5.975}, "sites": [["Sr", "8d", 0.2469, 0.073, -0.0024], ["Sn", "4c", 0.343, 0.25, 0.5727], ["S", "4c", 0.2511, 0.25, -0.0238], ["S", "8d", 0.2571, 0.6326, -0.0137], ["F", "8d", 0.0008, 0.4997, 0.2525]], "relaxed_in": "r²SCAN", "starting_structure": "a measured one from the Crystallography Open Database"}, "values": {"mean_charges_e": {"Sr": 1.66, "Sn": 1.6, "S": -1.06, "F": -0.86}, "charges_of_unlike_sites_e": {"S1": -1.01, "S2": -1.09}, "mean_basin_volumes_Å3": {"Sr": 17.4, "Sn": 17.0, "S": 29.6, "F": 14.0}}, "ground_state": {"method": "r²SCAN", "program": "our DFT code", "energy_above_hull_meV_per_atom": 0, "magnetic_order": "none"}, "run_times": {"this_property": ["Our DFT code, r²SCAN single point with Bader charges (32 atoms, 80 k-points): 18 s on 16 vCPUs (AMD EPYC)."]}}